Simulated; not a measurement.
{"series": "Crystals in P6_3/mcm with 6 Pt and 4+6 X in the primitive cell: Hall coefficients", "what_changes": "the element X, and at times its site or the structure's type", "about": "These values are gathered from the members' own records, and the series may have further members that aren't given here. A pair of members is compared in the methods that have both. The methods disagree on it if two put it in opposite orders, each by more than any stated margin, and it's otherwise too close to tell if one is within that margin. Signs are counted likewise. A percentage is null where the mean size is within the margin. Agreement between methods doesn't show that they're right.", "quantities": [{"quantity": "the mean weak-field Hall coefficient at 295 K, for equal mean free paths, in 1e-10 m³/C", "methods_and_checks": ["Plane-wave PAW DFT, on perfect crystals at zero pressure, some of which may really be disordered, or stable only at another pressure or temperature. The main method is r²SCAN. Every method takes the main one's 0 K lattice. The transport is semiclassical, and the scattering isn't calculated: all states are assumed to have equal paths. The mean is a third of the Hall tensor's trace, and is negative for electrons. Our Hall coefficients missed their lab check, which was fixed beforehand for equal paths. In 15 nonmagnetic compounds at room temperature, two of them silicides and none an aluminide, the main method's differed from the measured ones by a median 59%, with one sign wrong, and 5 of 14 elements' signs were wrong too. For equal times the compounds' differed by 57%, with no sign wrong. With the phonons' own scattering they differed by 39%, with no sign wrong, in the 14 that gave a value. Most of the measurements are of films or were read off figures, and three doubtful ones were left out. Other studies of three of our worst misses, which we looked for only afterwards, differ from those used by up to tenfold and lie nearer to ours, so these figures may overstate our errors up to twofold."], "members": [{"member": "Y5Pt3 (P6_3/mcm)", "note": "In HSE06 the program warned of a possible lower state, with a gap or unpaired spins, though true metals can get that warning too. None was searched for. The mean Hall coefficient's sign depends on the scattering: r²SCAN's for equal paths is the opposite of that for equal times, and so may be wrong. In r²SCAN its bands' parts of the mean Hall coefficient for equal paths nearly cancel, so unequal scattering could change even its sign. In r²SCAN its ρλ differs 2.4-fold between directions, so a polycrystal's Hall coefficient can lie far from this mean. In LAK the Hall tensor's terms change sharply with energy, which our row of energies may not resolve, so at 295 K it may be 10% off or more.", "r²SCAN": 0.161, "PBEsol": -0.075, "LAK": 0.553, "HSE06": 1.44, "r²SCAN with spin–orbit coupling": -2.64}, {"member": "Zr5Pt3 (P6_3/mcm)", "note": "In HSE06 the program warned of a possible lower state, with a gap or unpaired spins, though true metals can get that warning too. None was searched for. At 0 K, finer settings move r²SCAN's Hall tensor for equal times by over 5% of its largest component. In r²SCAN its ρλ differs 2.8-fold between directions, so a polycrystal's Hall coefficient can lie far from this mean. In LAK, HSE06 and r²SCAN with spin–orbit coupling the Hall tensor's terms change sharply with energy, which our row of energies may not resolve, so at 295 K it may be 10% off or more. ", "r²SCAN": 3.44, "PBEsol": 2.44, "LAK": 3.22, "HSE06": 0.272, "r²SCAN with spin–orbit coupling": -0.262}, {"member": "Lu5Pt3 (P6_3/mcm)", "note": "In HSE06 the program warned of a possible lower state, with a gap or unpaired spins, though true metals can get that warning too. None was searched for. For a field along at least one axis, the Hall coefficient's sign depends on the scattering. In r²SCAN its bands' parts of the mean Hall coefficient for equal paths nearly cancel, so unequal scattering could change even its sign. In LAK the Hall tensor's terms change sharply with energy, which our row of energies may not resolve, so at 295 K it may be 10% off or more.", "r²SCAN": 0.419, "PBEsol": 0.648, "LAK": 0.349, "HSE06": 0.454, "r²SCAN with spin–orbit coupling": -0.621}], "agreement": {"margin": 0.05, "all methods": {"on_each_member's_sign": {"agree": 0, "disagree": 3}, "on_each_pair's_order": {"agree": 0, "disagree": 3}}, "PBEsol against r²SCAN": {"on_each_member's_sign": {"agree": 2, "disagree": 1}, "on_each_pair's_order": {"agree": 3, "disagree": 0}, "mean_difference": -0.336, "mean_absolute_difference_as_percent_of_the_mean_size": 36.4, "mean_absolute_difference_in_changes_between_members_as_percent_of_their_mean_size": 37.5}, "LAK against r²SCAN": {"on_each_member's_sign": {"agree": 3, "disagree": 0}, "on_each_pair's_order": {"agree": 2, "disagree": 1}, "mean_difference": 0.034, "mean_absolute_difference_as_percent_of_the_mean_size": 17.0, "mean_absolute_difference_in_changes_between_members_as_percent_of_their_mean_size": 18.7}, "HSE06 against r²SCAN": {"on_each_member's_sign": {"agree": 3, "disagree": 0}, "on_each_pair's_order": {"agree": 0, "disagree": 3}, "mean_difference": -0.618, "mean_absolute_difference_as_percent_of_the_mean_size": 111.5, "mean_absolute_difference_in_changes_between_members_as_percent_of_their_mean_size": 135.6}, "r²SCAN with spin–orbit coupling against r²SCAN": {"on_each_member's_sign": {"agree": 0, "disagree": 3}, "on_each_pair's_order": {"agree": 3, "disagree": 0}, "mean_difference": -2.51, "mean_absolute_difference_as_percent_of_the_mean_size": 187.6, "mean_absolute_difference_in_changes_between_members_as_percent_of_their_mean_size": 81.2}}}, {"quantity": "the mean weak-field Hall coefficient at 295 K, for equal relaxation times, in 1e-10 m³/C", "methods_and_checks": ["Plane-wave PAW DFT, on perfect crystals at zero pressure, some of which may really be disordered, or stable only at another pressure or temperature. The main method is r²SCAN. Every method takes the main one's 0 K lattice. The transport is semiclassical, and the scattering isn't calculated: all states are assumed to have equal times. The mean is a third of the Hall tensor's trace, and is negative for electrons. Our Hall coefficients missed their lab check, which was fixed beforehand for equal paths. In 15 nonmagnetic compounds at room temperature, two of them silicides and none an aluminide, the main method's differed from the measured ones by a median 59%, with one sign wrong, and 5 of 14 elements' signs were wrong too. For equal times the compounds' differed by 57%, with no sign wrong. With the phonons' own scattering they differed by 39%, with no sign wrong, in the 14 that gave a value. Most of the measurements are of films or were read off figures, and three doubtful ones were left out. Other studies of three of our worst misses, which we looked for only afterwards, differ from those used by up to tenfold and lie nearer to ours, so these figures may overstate our errors up to twofold."], "members": [{"member": "Y5Pt3 (P6_3/mcm)", "note": "In HSE06 the program warned of a possible lower state, with a gap or unpaired spins, though true metals can get that warning too. None was searched for. The mean Hall coefficient's sign depends on the scattering: r²SCAN's for equal paths is the opposite of that for equal times, and so may be wrong. In r²SCAN its bands' parts of the mean Hall coefficient for equal paths nearly cancel, so unequal scattering could change even its sign. In r²SCAN its ρλ differs 2.4-fold between directions, so a polycrystal's Hall coefficient can lie far from this mean. In LAK the Hall tensor's terms change sharply with energy, which our row of energies may not resolve, so at 295 K it may be 10% off or more.", "r²SCAN": -0.331, "PBEsol": -0.146, "LAK": 0.011, "HSE06": 0.782, "r²SCAN with spin–orbit coupling": -0.776}, {"member": "Zr5Pt3 (P6_3/mcm)", "note": "In HSE06 the program warned of a possible lower state, with a gap or unpaired spins, though true metals can get that warning too. None was searched for. At 0 K, finer settings move r²SCAN's Hall tensor for equal times by over 5% of its largest component. In r²SCAN its ρλ differs 2.8-fold between directions, so a polycrystal's Hall coefficient can lie far from this mean. In LAK, HSE06 and r²SCAN with spin–orbit coupling the Hall tensor's terms change sharply with energy, which our row of energies may not resolve, so at 295 K it may be 10% off or more. ", "r²SCAN": 2.33, "PBEsol": 2.38, "LAK": 0.192, "HSE06": -4.61, "r²SCAN with spin–orbit coupling": 0.721}, {"member": "Lu5Pt3 (P6_3/mcm)", "note": "In HSE06 the program warned of a possible lower state, with a gap or unpaired spins, though true metals can get that warning too. None was searched for. For a field along at least one axis, the Hall coefficient's sign depends on the scattering. In r²SCAN its bands' parts of the mean Hall coefficient for equal paths nearly cancel, so unequal scattering could change even its sign. In LAK the Hall tensor's terms change sharply with energy, which our row of energies may not resolve, so at 295 K it may be 10% off or more.", "r²SCAN": 1.86, "PBEsol": 1.75, "LAK": 1.96, "HSE06": 1.66, "r²SCAN with spin–orbit coupling": 2.81}], "agreement": {"margin": 0.05, "all methods": {"on_each_member's_sign": {"agree": 1, "disagree": 2}, "on_each_pair's_order": {"agree": 1, "disagree": 2}}, "PBEsol against r²SCAN": {"on_each_member's_sign": {"agree": 3, "disagree": 0}, "on_each_pair's_order": {"agree": 3, "disagree": 0}, "mean_difference": 0.0417, "mean_absolute_difference_as_percent_of_the_mean_size": 7.6, "mean_absolute_difference_in_changes_between_members_as_percent_of_their_mean_size": 11.1}, "LAK against r²SCAN": {"on_each_member's_sign": {"agree": 2, "disagree": 0, "too_close_to_tell": 1}, "on_each_pair's_order": {"agree": 2, "disagree": 1}, "mean_difference": -0.565, "mean_absolute_difference_as_percent_of_the_mean_size": 57.1, "mean_absolute_difference_in_changes_between_members_as_percent_of_their_mean_size": 93.2}, "HSE06 against r²SCAN": {"on_each_member's_sign": {"agree": 1, "disagree": 2}, "on_each_pair's_order": {"agree": 1, "disagree": 2}, "mean_difference": -2.01, "mean_absolute_difference_as_percent_of_the_mean_size": 182.5, "mean_absolute_difference_in_changes_between_members_as_percent_of_their_mean_size": 302.6}, "r²SCAN with spin–orbit coupling against r²SCAN": {"on_each_member's_sign": {"agree": 3, "disagree": 0}, "on_each_pair's_order": {"agree": 2, "disagree": 1}, "mean_difference": -0.368, "mean_absolute_difference_as_percent_of_the_mean_size": 66.4, "mean_absolute_difference_in_changes_between_members_as_percent_of_their_mean_size": 96.2}}}, {"quantity": "the transverse magnetoresistance at 295 K, in 10 T and for a path of 10 nm, in %", "methods_and_checks": ["Plane-wave PAW DFT, on perfect crystals at zero pressure, some of which may really be disordered, or stable only at another pressure or temperature. The main method is r²SCAN. Every method takes the main one's 0 K lattice. The transport is semiclassical, and the scattering isn't calculated: all states are assumed to have equal paths. It's a mean over three axes at right angles, and has no lab check."], "members": [{"member": "Y5Pt3 (P6_3/mcm)", "note": "In HSE06 the program warned of a possible lower state, with a gap or unpaired spins, though true metals can get that warning too. None was searched for.", "r²SCAN": 2.7, "PBEsol": 2.5, "LAK": 2.8, "HSE06": 2.9, "r²SCAN with spin–orbit coupling": 2.0}, {"member": "Zr5Pt3 (P6_3/mcm)", "note": "In HSE06 the program warned of a possible lower state, with a gap or unpaired spins, though true metals can get that warning too. None was searched for.", "r²SCAN": 4.7, "PBEsol": 5.1, "LAK": 4.1, "HSE06": 3.6, "r²SCAN with spin–orbit coupling": 2.8}, {"member": "Lu5Pt3 (P6_3/mcm)", "note": "In HSE06 the program warned of a possible lower state, with a gap or unpaired spins, though true metals can get that warning too. None was searched for.", "r²SCAN": 2.6, "PBEsol": 2.6, "LAK": 2.6, "HSE06": 2.7, "r²SCAN with spin–orbit coupling": 2.2}], "agreement": {"margin": 0.01, "all methods": {"on_each_member's_sign": {"agree": 3, "disagree": 0}, "on_each_pair's_order": {"agree": 2, "disagree": 1}}, "PBEsol against r²SCAN": {"on_each_member's_sign": {"agree": 3, "disagree": 0}, "on_each_pair's_order": {"agree": 2, "disagree": 1}, "mean_difference": 0.0667, "mean_absolute_difference_as_percent_of_the_mean_size": 6.0, "mean_absolute_difference_in_changes_between_members_as_percent_of_their_mean_size": 28.6}, "LAK against r²SCAN": {"on_each_member's_sign": {"agree": 3, "disagree": 0}, "on_each_pair's_order": {"agree": 3, "disagree": 0}, "mean_difference": -0.167, "mean_absolute_difference_as_percent_of_the_mean_size": 7.0, "mean_absolute_difference_in_changes_between_members_as_percent_of_their_mean_size": 33.3}, "HSE06 against r²SCAN": {"on_each_member's_sign": {"agree": 3, "disagree": 0}, "on_each_pair's_order": {"agree": 3, "disagree": 0}, "mean_difference": -0.267, "mean_absolute_difference_as_percent_of_the_mean_size": 14.0, "mean_absolute_difference_in_changes_between_members_as_percent_of_their_mean_size": 61.9}, "r²SCAN with spin–orbit coupling against r²SCAN": {"on_each_member's_sign": {"agree": 3, "disagree": 0}, "on_each_pair's_order": {"agree": 2, "disagree": 1}, "mean_difference": -1.0, "mean_absolute_difference_as_percent_of_the_mean_size": 30.0, "mean_absolute_difference_in_changes_between_members_as_percent_of_their_mean_size": 71.4}}}]}